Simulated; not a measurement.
{"formula": "Ga2Sn2S5", "space_group": "Pna2_1", "property": "the gap in a hybrid made for molecules, with unscreened exchange at long range", "method": {"name": "a long-range corrected hybrid, starting from the crystal as relaxed in r²SCAN", "program": "dft", "settings": {"hybrid": "LC-wPBE"}, "run_in": "LC-ωPBE", "as_run": ["The DFT code calculated the crystal as relaxed in r²SCAN, with no atom moved, in LC-ωPBE, which has no exact exchange at short range and 100% at long range, on PBE."], "in_general": "CAM-B3LYP (Yanai et al., 2004) and LC-ωPBE (Vydrov and Scuseria, 2006) lack a crystal's screening. Spin–orbit coupling and zero-point motion are left out. Allowing for those, in our tests CAM-B3LYP's gaps were 1 to 3 eV too wide in semiconductors and main-group oxides, and LC-ωPBE's 4 to 5, reaching 5 and 7 with partly filled d shells. CAM-B3LYP was within about 1 eV in alkali halides and alkaline-earth fluorides. The DFT code gives the levels and the moments. Our own scripts find the band edges, taking levels between the k-mesh's points from a like hybrid of shorter range."}, "notes": ["The DFT code calculated the crystal as relaxed in r²SCAN, with no atom moved, in LC-ωPBE, which has no exact exchange at short range and 100% at long range, on PBE."], "structure": {"cell": {"a": 12.554, "b": 6.328, "c": 10.973}, "sites": [["Ga", "4a", 0.1815, 0.1546, 0], ["Ga", "4a", 0.2307, 0.6471, 0.1663], ["Sn", "4a", 0.0215, 0.4469, 0.5256], ["Sn", "4a", 0.0377, 0.0496, 0.297], ["S", "4a", 0.0059, 0.1438, 0.0588], ["S", "4a", 0.0597, 0.6469, 0.2416], ["S", "4a", 0.1736, 0.9802, 0.8157], ["S", "4a", 0.2131, 0.4904, 0.6424], ["S", "4a", 0.228, 0.4956, 0.9799]], "relaxed_in": "r²SCAN", "starting_structure": "a measured one from the Crystallography Open Database"}, "values": {"band_gap_by_LC-ωPBE_in_eV": 6.6}, "notes_on_the_results": {"notes": ["Band gap (LC-ωPBE): 6.60 eV, indirect, from a point near k = (0, 0.16, 0) to a point near k = (0.36, 0.32, 0.02). At their nearest, the two edges' k-points lie 0.24 Å⁻¹ apart. The least direct gap is 6.67 eV, at a point near k = (0, 0.27, 0). r²SCAN's own gap is 1.98 eV, and its least direct gap is 2.06 eV. Here k is in the reciprocal axes of the conventional cell."]}, "run_times": {"this_calculation": ["LC-ωPBE single point (36 atoms, 8 k-points): 2.5 min on 32 vCPUs (AMD EPYC).", "The DFT code, double-range-separated hybrid single point with band energies (36 atoms, 8 k-points, bands at 7 k-points): 13 min on 32 vCPUs (Intel Xeon).", "Together these used 8.1 vCPU-hours."]}}